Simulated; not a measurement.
{"formula": "C16H18N2", "space_group": "P-1", "property": "refractive index and optical absorption", "method": {"name": "r²SCAN+rVV10 by independent particles, moved to HSE06's gap, without excitons, local fields, phonons or spin–orbit coupling", "program": "dft", "known_error": "In our tests on three crystals of molecules or rare-gas atoms the refractive index was 6 to 9% too high, partly because their relaxed cells are denser than the measured ones."}, "notes": ["Local fields, which are strong in a molecule or a molecular ion, would lower the index most along its bonds, and can halve the birefringence.", "The onsets rest on HSE06's gap, which is too narrow in such crystals, and leave out excitons, which lower a real edge and so take back much of that error, or reverse it. In our two tests, that gap lay 0.3 and 0.4 eV above the measured edge of absorption.", "Coordinates of k are in the reciprocal axes of the conventional cell.", "The remaining notes are on the crystal's structure and ground state.", "In a crystal of molecules, the gap in r²SCAN+rVV10 was typically 35 to 45% narrower than by G₀W₀ in our tests."], "structure": {"cell": {"a": 6.814, "b": 6.96, "c": 7.226, "alpha": 67.26, "beta": 74.44, "gamma": 79.53}, "sites": [["C", "2i", 0.058, 0.3692, 0.2396], ["C", "2i", 0.0816, 0.1874, 0.1917], ["C", "2i", 0.0809, 0.9361, 0.7366], ["C", "2i", 0.1283, 0.5802, 0.6414], ["C", "2i", 0.2317, 0.5032, 0.1671], ["C", "2i", 0.2659, 0.8854, 0.6166], ["C", "2i", 0.2799, 0.1262, 0.0688], ["C", "2i", 0.289, 0.7052, 0.5681], ["H", "2i", 0.0664, 0.077, 0.7714], ["H", "2i", 0.1461, 0.4399, 0.6045], ["H", "2i", 0.188, 0.6406, 0.2113], ["H", "2i", 0.271, -0.015, 0.0416], ["H", "2i", 0.2848, 0.5551, 0], ["H", "2i", 0.3241, 0.2498, 0.9194], ["H", "2i", 0.3626, 0.4156, 0.2334], ["H", "2i", 0.4038, 0.0965, 0.1489], ["H", "2i", 0.4312, 0.6679, 0.4723], ["N", "2i", 0.4163, 0.025, 0.5525]], "relaxed_in": "r²SCAN+rVV10", "starting_structure": "a measured one from the Crystallography Open Database"}, "values": {"refractive_index_at_long_wavelengths": 1.92, "electronic_permittivity": 3.78, "refractive_index_at_589_nm": 2.09, "refractive_index_at_589_nm_by_polarisation": {"at 36° from c": 1.58, "at 31° from b": 1.91, "at 33° from a": 2.79}, "birefringence_at_long_wavelengths": 0.795, "birefringence_at_589_nm": 1.219, "abbe_number": 3.9, "onset_of_direct_absorption_at_1_per_μm_eV": 2.8, "onset_above_band_gap_eV": 0.1, "onset_of_direct_absorption_at_10_per_μm_eV": 2.8, "direct_absorption_at_589_nm_per_μm": 0, "efficiency_of_an_ideal_solar_cell_0.5_μm_thick_by_direct_absorption_percent": 6.8}, "ground_state": {"method": "r²SCAN+rVV10", "program": "dft", "energy_above_hull_meV_per_atom": 156, "magnetic_order": "none"}, "notes_on_the_results": {"notes": ["Every transition is moved up by 0.68 eV, which makes the least direct gap 2.80 eV, as in HSE06. The band gap in HSE06 is 2.70 eV, and without phonons nothing is absorbed between the two.", "The transition across r²SCAN+rVV10's least direct gap, at a point near k = (0.39, −0.24, 0.19), is allowed: its Kane energy 2|p|²/m is 1.59 eV, as a mean over polarisations.", "Some polarisation reaches 1 per μm at 2.80 eV, and at 3.83 eV all of them do, a spread of 1.04 eV. The first polarisation lies at 44° from a and the last at 47° from b, 52° apart. In between, the strongest absorption falls back to 0.01 per μm, at 3.58 eV.", "Up to 10 eV, the mean ε₂, smoothed by 0.1 eV, has 6 peaks, of which the lowest in energy and the most prominent are 6.9 at 2.9 eV, 2.0 at 3.9 eV, 3.8 at 5.9 eV and 3.9 at 6.4 eV.", "The mean indices, the absorption, its onsets and the efficiency are from n and k averaged over the three principal polarisations, whose permittivities are the eigenvalues of the complex tensor. The electronic permittivity is the mean of those eigenvalues in the static limit, and so needn't be the mean index squared.", "Sunlight (AM1.5G) offers 4.0 mA/cm² above the band gap of 2.70 eV, of which a film 500 nm thick on a mirror, with no reflection at its front, absorbs 3.1 by direct transitions. With only the radiative loss of a perfect absorber with that gap, a film's efficiency would be 6.8%.", "At photon energies where a polarisation has a negative ε₁ and an ε₂ under 0.05, it reflects light and hardly absorbs it, so its k counts as zero in the absorption, the onsets and the efficiency.", "The remaining notes are on the crystal's structure and ground state.", "Its volume ends 9% smaller and its cell's c ends 6% shorter than in the measured structure from which it began. The calculation leaves out thermal and zero-point expansion."]}, "run_times": {"this_property": ["HSE06 single point with band energies (36 atoms, 36 k-points, bands at 9 k-points): 24 s on 16 vCPUs (AMD EPYC).", "r²SCAN+rVV10 single point with independent-particle optics (36 atoms, 4×4×4 k-mesh, 126 bands, k·p interpolation between the k-points): 24 s on 16 vCPUs (AMD EPYC).", "r²SCAN+rVV10 single point with independent-particle optics (36 atoms, 4×4×4 k-mesh, 1 k-point for the optics, 46 empty bands): 43 s on 16 vCPUs (Intel Xeon).", "Together these used 24 vCPU-minutes."]}}